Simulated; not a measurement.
{"material": "amorphous Ge₃₅S₃₅Te₃₀", "family": "infrared chalcogenide glasses", "design": {"base": "S", "second": "Ge", "second_percent": 35, "third": "Te", "third_percent": 30, "fourth": null, "fourth_percent": 0}, "nominal_atomic_percent": {"Ge": 35.0, "S": 35.0, "Te": 30.0}, "method": "A learned potential (a NEP) cooled 6 melts of about 100 atoms (starting temperature 1200 K) at 0.7 K/ps, under 0.3 GPa, and another, PET-MAD, annealed them. r²SCAN+rVV10 then relaxed each glass's atoms and volume at 0 K. The melts were cooled under a load, which was chosen to bring six trial glasses near their measured densities. So fast a quench leaves more disorder than a real glass has, and the composition may really crystallise or unmix. VASP then calculated the cells in r²SCAN+rVV10 at one k-point, without spin. A cell counts as relaxed if no force is over 0.15 eV/Å. A learned potential proposes how the ions follow a strain or a field, and directions in which it slides are pinned. That can leave one cell's modulus a fifth too high. The moduli are Voigt's averages, an upper bound. Neighbours are counted within 0.4 Å of the sum of their covalent radii but not across four-membered rings, and their means are over the atoms. The mean bond length averages each kind of bond's median. The formation energy is from the elements' crystals and molecules, whose runs had their own cutoff and k-meshes, with no correction. The electrons' responses are plain r²SCAN's. The spectrum is of independent electrons on a finer mesh, with the empty bands raised by HSE06's shift. Tauc's line is fitted where α is 100,000 to 400,000 per cm. The index is at 1550 nm, from that spectrum alone. The index leaves out the defects' absorption, below the Tauc gap or under 0.25 eV in r²SCAN. A nearly gapless cell's index can be a fifth from the others'.", "check_against_measurements": {"summary": "Against measurements on chalcogenide films and glasses, this method's mean error, and its root-mean-square error in a change, were: density 3% low and 4% (32 cases, and 1 with no value); Young's modulus 14% low and 20% (32 cases); index 7% high and 11% (18 cases); dielectric constant κ 4% high and 24% (8 cases, and 2 with no value); Tauc gap 22% low and 29% (27 cases). Over amorphous materials of all sorts, they were 1% high and 2% for 50 bond lengths, and 1% high and 13% for 53 coordination numbers. Between like materials the Tauc gap did no better than predicting no change. There were too few cases to judge dielectric constant κ. No formation energy or thermal conductivity was compared.", "properties": {"density": {"bar": "met", "least_change_taken_as_resolved": "10%"}, "Young's modulus": {"bar": "missed, with an error in a change of 20%, against a bar of 13% and 44% for predicting no change", "least_change_taken_as_resolved": "22%"}, "refractive index": {"bar": "missed, with an error in a change of 11%, against a bar of 3.5% and 22% for predicting no change", "least_change_taken_as_resolved": "13%"}, "mean bond length": {"bar": "missed, with an error in a change of 2.7% among films, against a bar of 2% and 22% for predicting no change", "least_change_taken_as_resolved": "4%"}, "mean coordination number": {"bar": "missed, with an error in a change of 13% (15% among films), against a bar of 10% and 69% for predicting no change", "least_change_taken_as_resolved": "17%"}}, "failed": {"Tauc gap, between like materials": "an error in a change of 29%, against a bar of 9% and 24% for predicting no change"}}, "remarks": ["Tauc's line is fitted to the cells' mean r²SCAN spectrum of independent electrons, raised by that much, where α is 100,000 to 400,000 cm⁻¹."], "density_g_per_cm3": {"mean": 4.186, "standard_error": 0.023, "cells": 6}, "youngs_modulus_gpa": {"mean": 20.88, "standard_error": 1.623, "cells": 6}, "refractive_index": {"mean": 3.305, "standard_error": 0.162, "cells": 4}, "static_dielectric_constant": {"mean": 16.892, "standard_error": 1.715, "cells": 4}, "tauc_gap_ev": {"mean": 0.764, "standard_error": 0.161, "cells": 4}, "mean_coordination": {"mean": 2.71, "standard_error": 0.011, "cells": 6}, "mean_bond_length_angstrom": {"mean": 2.44, "standard_error": 0.005, "cells": 6}, "formation_energy_ev_per_atom": {"mean": -0.113, "standard_error": 0.003, "cells": 6}, "reuss_lower_bound_on_youngs_modulus_gpa": 18.297, "neighbours": {"Ge": {"Ge": {"number": 0.295, "median_distance_angstrom": 2.529}, "S": {"number": 2.038, "median_distance_angstrom": 2.248}, "Te": {"number": 1.414, "median_distance_angstrom": 2.636}}, "S": {"Ge": {"number": 2.038, "median_distance_angstrom": 2.248}}, "Te": {"Ge": {"number": 1.65, "median_distance_angstrom": 2.636}, "Te": {"number": 0.589, "median_distance_angstrom": 2.843}}}, "spectrum": {"note": "Near and below the gap it includes the defect states that so fast a quench leaves.", "photon_energy_ev": [0.3, 0.8, 1.3, 1.8, 2.3, 2.8, 3.3, 3.8], "epsilon_2": [0.0, 0.456, 2.665, 5.348, 6.89, 7.56, 7.559, 7.763]}, "notes_on_the_results": {"remarks": ["HSE06's highest filled and lowest empty levels at Γ, which may be a defect's, lie 1.01, 1.09, 1.08, 0.92 eV apart in the cells. It puts the six levels on each side of the gap 0.40 eV further apart, on average, than r²SCAN does.", "The cells' own indices are 3.245, 3.061, 3.131, 3.747, and those cells' mean density is 4.211 g/cm³.", "These cells' mean spectrum absorbs at the index's wavelength (α is about 6,000 cm⁻¹), so that figure is the real part."]}, "run_times": ["melt and quench on a learned NEP in LAMMPS, and an anneal on PET-MAD-S 1.6, 6 runs (100 atoms): 743 to 1,045 s each on 4 vCPUs (Intel Xeon).", "r²SCAN+rVV10 relaxation in VASP, 6 runs (100 atoms): 525 to 1,382 s each on 16 vCPUs (AMD EPYC, Intel Xeon).", "r²SCAN response to a field in VASP, 4 runs (100 atoms): 1,699 to 3,325 s each on 16 vCPUs (AMD EPYC).", "r²SCAN+rVV10 force constants in VASP, 4 runs (100 atoms): 584 to 749 s each on 16 vCPUs (AMD EPYC).", "r²SCAN+rVV10 elastic constants in VASP, 6 runs (100 atoms): 790 to 1,566 s each on 16 vCPUs (AMD EPYC, Intel Xeon).", "HSE06 levels in VASP, 4 runs (100 atoms): 158 to 250 s each on 16 vCPUs (AMD EPYC, Intel Xeon).", "r²SCAN optical spectrum in VASP, 4 runs (100 atoms): 398 to 997 s each on 16 vCPUs (AMD EPYC, Intel Xeon)."]}